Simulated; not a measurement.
{"formula": "HfZr2Au4Sn4", "space_group": "I-42m", "property": "Mössbauer parameters", "of": {"nucleus": "197Au"}, "method": {"name": "r²SCAN", "program": "dft", "known_error": "Those of linear gold(I) were 11 to 38% too small, and those of square-planar gold(III) up to 1.9 mm/s off, most of all where the measured one is near zero."}, "notes": ["Spin–orbit coupling is left out, which can move the gradients at and beside Hf, Au and Sn. In our tests it moved some heavy elements' by next to nothing, and Bi's in Bi₂Se₃ by over half.", "The line was fitted to shifts from −1.47 to +2.45 mm/s, so one outside that range may be further off.", "The remaining notes are on the crystal's structure and ground state.", "In an intermetallic compound, boride, carbide or silicide of a transition metal, the gap in r²SCAN can be too wide as well as too narrow."], "structure": {"cell": {"a": 6.431, "c": 12.877}, "sites": [["Hf", "2a", 0, 0, 0], ["Zr", "4d", 0, 0.5, 0.25], ["Au", "8i", 0.2375, 0.2375, 0.1267], ["Sn", "4c", 0, 0.5, 0], ["Sn", "4e", 0, 0, 0.2661]], "relaxed_in": "r²SCAN", "starting_structure": "a calculated one from the Open Quantum Materials Database"}, "values": {"sites": {"Au": {"isomer_shift_mm_per_s": null, "quadrupole_splitting_mm_per_s": 0.68, "Vzz_1e21_V_per_m2": 6.18, "asymmetry": 0.49, "Vzz_axis": "at 61° to its shortest bond (to Hf)"}}}, "ground_state": {"method": "r²SCAN", "program": "dft", "energy_above_hull_meV_per_atom": 0, "magnetic_order": "none"}, "notes_on_the_results": {"notes": ["The parameters are for atoms at rest. Velocities are for the γ ray of 77.3 keV. The splitting has the sign of eQVzz, for the ground level's tabulated quadrupole moment Q of +547 mb (Stone, IAEA, INDC(NDS)-0833, 2021).", "At Au the isomer shift comes out as +4.88 mm/s.", "By Löwdin's projections in the DFT code, Au's d orbitals hold 9.48 electrons, and dxy + dx²−y² − (dxz + dyz)/2 − dz² is −0.09, with z along the axis of Vzz. These counts move charge from anions to cations, so they compare only between sites with like neighbours, and to about 0.03 electron. A positive imbalance makes Vzz more positive, but uneven p orbitals, which aren't counted, often outweigh it.", "The isomer shift is against a source in Pt, from the density at the nucleus by a straight line that is fitted to the measured shifts of 12 sites. It misses those by nearly a fifth of their range, so the shift isn't given as a value."]}, "run_times": {"this_property": ["r²SCAN single point with electric field gradients (11 atoms, 147 k-points): 21 s on 4 vCPUs (Intel Xeon).", "r²SCAN single point (11 atoms, 147 k-points): 26 s on 4 vCPUs (AMD EPYC).", "Together these used 3.1 vCPU-minutes."]}}